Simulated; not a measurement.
{"formula": "Bi2Se2S", "space_group": "R-3m", "property": "Raman spectrum", "method": {"name": "harmonic modes at Γ, from force constants by displacements in r²SCAN+rVV10, and Born charges and Raman tensors by perturbation theory in r²SCAN, with Placzek's formula for a powder's areas at 532 nm and 300 K, off resonance", "program": "The DFT code, with our own scripts for the modes, their symmetries and their areas", "known_error": "In our tests on 40 insulators, half of 110 measured Raman lines were met within 1.4%, and nine in ten within 7%."}, "notes": ["Strongest means of largest area. Widths aren't calculated, and a narrow line may stand taller.", "Only a few kinds of bond are examined in naming a mode's motion, so it may also stretch others.", "The vibrations are calculated without spin–orbit coupling, which can shift them with such heavy atoms.", "The remaining notes are on the crystal's structure and ground state.", "Without spin–orbit coupling, the gap in r²SCAN+rVV10 of a compound of Pb, Bi or Po can be far wider than the real one, as it is in PbTe and Bi₂Te₃.", "With spin–orbit coupling a gap in r²SCAN+rVV10 is usually too narrow, so it needn't be nearer the real one than the gap without."], "caution": "Some of these results are doubtful; see the notes after them.", "values": {"lines_allowed_by_symmetry": 4, "strongest_line_cm-1": null, "strongest_line_percent_of_area": null, "strongest_line_efficiency_1e-9_per_cm_per_sr": null, "total_efficiency_1e-9_per_cm_per_sr": null, "lines": [{"frequency_cm-1": 39, "symmetry": "Eg", "area_percent_of_strongest": null, "kinetic_energy_and_motion": "Bi 84%, Se 16%"}, {"frequency_cm-1": 74, "symmetry": "A1g", "area_percent_of_strongest": null, "kinetic_energy_and_motion": "Bi 69%, Se 31%"}, {"frequency_cm-1": 138, "symmetry": "Eg", "area_percent_of_strongest": null, "kinetic_energy_and_motion": "Se 84%, Bi 16%; stretches Bi–Se"}, {"frequency_cm-1": 190, "symmetry": "A1g", "area_percent_of_strongest": null, "kinetic_energy_and_motion": "Se 69%, Bi 31%; stretches Bi–Se"}], "optical_modes_by_where_symmetry_allows_them": {"Raman": "2A1g + 2Eg", "infrared": "2A2u + 2Eu"}, "mean_electronic_permittivity": 14.18}, "structure": {"cell": {"a": 4.096, "c": 28.965}, "sites": [["Bi", "6c", 0, 0, 0.3962], ["Se", "6c", 0, 0, 0.216], ["S", "3a", 0, 0, 0]], "relaxed_in": "r²SCAN+rVV10", "starting_structure": "a calculated one from the Alexandria database"}, "ground_state": {"method": "r²SCAN+rVV10", "program": "dft", "energy_above_hull_meV_per_atom": 0, "magnetic_order": "none"}, "notes_on_the_results": {"notes": ["In r²SCAN+rVV10 the least direct gap is only 0.59 eV, under our limit of 0.7 eV, below which a response of third order depends strongly on the gap, and may not be converged. So the lines' areas are unsettled, and nothing that rests on them counts as a value.", "Its lines under 50 cm⁻¹ aren't counted among the strongest, in the shares or in the efficiencies. They lie close to the laser's own line, and their areas go nearly as the inverse square of an unsure frequency. As calculated, and in percent of the strongest line above 50 cm⁻¹, the area is 27 at 39 cm⁻¹.", "By the unsettled areas, the line of largest area above 50 cm⁻¹, at 138 cm⁻¹ and of symmetry Eg, has an efficiency of 47931 × 10⁻⁹ per cm and steradian, and 44% of the area of all the lines above 50 cm⁻¹. Together, they have 108260 × 10⁻⁹ per cm and steradian.", "The line at 190 cm⁻¹ is 83% as strong as the strongest, so a small error could make them change places.", "With a least direct gap of only 0.59 eV in r²SCAN+rVV10, the Raman strengths are rough, and in our test a gap of 1.2 eV gave ZnO the wrong strongest line. They grow fast as a gap narrows, so any error in the gap shows in them, and a laser of 2.33 eV that is near the real gap, or above it, gives other strengths, by resonance.", "A separate calculation of its harmonic spectrum, by frozen waves, found no imaginary mode at its own wavevectors.", "The remaining notes are on the crystal's structure and ground state.", "Learned potentials relaxed some other structures of this formula and put them higher, and DFT didn't calculate them, so one may still be lower."]}, "run_times": {"this_property": ["r²SCAN+rVV10 finite-difference Γ-point phonons with their ground state (5 atoms, 338 k-points): 26 s on 16 vCPUs (AMD EPYC).", "r²SCAN DFPT permittivity and Born charges with their ground state (5 atoms, 338 k-points, further k-points of its own for the field's response): 31 s on 16 vCPUs (AMD EPYC).", "r²SCAN DFPT Raman tensors and χ⁽²⁾ with their ground state (5 atoms, 6×6×6 k-mesh, 10×10×10 k-mesh for the density and further k-points of its own for the field's response): 3.6 min on 16 vCPUs (AMD EPYC).", "Together these used 72 vCPU-minutes."]}}